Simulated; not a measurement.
{"film": "amorphous In–Ga–Zn oxide (In:Ga:Zn = 3:1:2)", "defect": "one F in place of an O", "series": "F atoms in place of O in amorphous In–Ga–Zn oxide (In:Ga:Zn = 3:1:2), from site to site", "method": "Plane-wave PAW DFT in our DFT code, at the one k-point (¼, ¼, ¼) and at the film's own fixed lattice. r²SCAN found the structures, with the middle of a smooth cutoff at 330 eV in the searches and then at 540 eV. HSE06, DD-PBE0 and HISS are single points at those structures, at 510 eV. DD-PBE0 has 1/ε∞ = 0.26 of exact exchange, by the film's calculated ε∞, and HISS is a double range-separated hybrid. An even number of electrons was relaxed without spin, and then tested for a lower magnetic state in r²SCAN, but not in the hybrids. \"HSE06, relaxed\" is no single point, but has each structure converged again in HSE06. At each charge DFT relaxed starting structures about the site. Where a first round of those gave a form of the wanted sort, with an even number of electrons, a learned potential proposed more. The lowest form of that sort was taken, which needn't be the lowest in the cell. Where hops were searched, it then settled, step by step, into any lower minimum that it reaches with its charge kept, either over less than 0.2 eV or, if that minimum is no hop away, by a way no higher than its lowest hop. The film wasn't annealed about it. At +1 it's the ion F⁻ at the chosen O's site, or within 2.5 Å of it. At −1, r²SCAN searched for a form that traps two further electrons on metals, of which one lies within 4.2 Å of that site or of the ion. Where there is none, or the level (+1/−1) lies over the conduction edge, it's a shallow donor as far as this search shows, and any such trap is at most metastable. Its starts had the ion at or beside its site, so that form and level are for an ion that has had no time to diffuse away. Parting into a neutral vacancy and a distant ion is often lower, and is estimated apart, where both were calculated. That adds the vacancy's formation energy to that of the added ion that is its cell's lowest in r²SCAN, with no interaction or barrier. Charge 0 wasn't searched, since all three traps of one electron that we tested gave it to the band in a larger cell. A formation energy has the Fermi level at the same method's conduction edge, counts F from ½F₂ and O from ½O₂ at rest, and has Kumagai and Oba's correction for a charge's images. A level (q/q′) is the Fermi level at which those charges' lowest forms tie. Unless they say otherwise, levels are counted from the same method's conduction edge in the perfect cell, with its atoms at rest, so a positive one is in the band. The valence edge is that cell's highest filled level, and a level under it means that the holes would rather be in the band. Two charges' forms may lie at different places, and what is calculated from both then includes the energy of that move. The edges are from a 2×2×2 mesh through Γ. Electrons that spread over more than a quarter of the atoms are the band's, and give no value. Atoms' charges and spins, lengths and harmonic wavenumbers are r²SCAN's, the last with all but the defect's own atoms held. A free energy adds the ideal gases, those atoms' modes and an O₂'s spin states, less the chosen O's three modes for each O of the film that those atoms include or replace, and no other change in the film's vibrations or edges. To see whether the glass itself had relaxed, each of r²SCAN's forms was undone and relaxed, which can miss a gain. A form one hop away wasn't, and may include one. It's the end of a hop that was recorded, and others may end lower. In, Ga and Zn count as bonded to O, F or N within 2.65, 2.35 and 2.5 Å, and to Cl within 0.35 more. Two anions are bonded within 2.1 Å, or 2.3 with Cl. A metal's count of O leaves out an added O₂. Its bond to O is broken or made if it passes that length by 0.15 Å on both sides. Coordinates are in Å from the middle of the defect's anions, or from the O that has most of a lone hole, as are a form's distances to the chosen site and to other forms. The film's change leaves out any atom that is added or taken out, with its bonds.", "film's_making": "The film is modelled by 7 cubic, periodic and stoichiometric cells of 168 atoms, with no surface and no hydrogen of their own. A learned potential cooled each from a melt, at 10 K/ps from 1,900 to 700 K, at no pressure. 1 more of this film's cells was dropped for beginning to crystallise. r²SCAN relaxed the cells to zero pressure, though a cube keeps a shear stress of about 1 GPa, and aged them: it put a vacancy (neutral, and +2) or a proton at each O, or a hydride beside each metal atom, relaxed, undid that and relaxed again, and kept any form that was over 0.04 eV lower with no O–O or metal–metal bond. A wider search can still find lower ones. A sputtered or ALD film isn't made so, and its structure may differ.", "known_errors": "At 30 sites of ten such defects in three compositions, r²SCAN's search was repeated with up to twice the starts and other random shakes. Of their 55 forms, 51 kept their energy within 0.05 eV. The other four differed by 0.3 to 0.5 eV (20 to 35% of r²SCAN's mean gap), two each way, so a search can miss a lower form. The two that fell were among the five traps beside F or Cl, so the level (+1/−1) may well be too high, there by 0.15 eV. In cells four times as large, relaxed again in r²SCAN at the lower cutoff and with no new search, 55 formation energies moved by 0.13 eV, and 39 levels by 0.12 (root mean squares; both about 9% of that gap). Those of charged added O, of two holes and of two trapped electrons moved by up to 0.5. At the same structures, 16 r²SCAN levels differed in VASP by 0.04 eV, and 47 formation energies by 0.08 (root mean squares; 3 and 6% of that gap). From each method's conduction edge, 27 two-electron levels of added O, and of N, F or Cl in an O's place, lay on average 0.60 eV higher in r²SCAN than in the RPA with G₀W₀'s edge, and 0.42 higher in HSE06 (20 and 14% of G₀W₀'s gap). DD-PBE0's and HISS's differed from the RPA's by 2 and 4% of it (root mean squares).", "lab_check": "No energy or level of this defect in an amorphous film was compared with a measurement, so those and their trends with composition are unchecked. In crystals, the enthalpies of making ZnF₂ and GaF₃ from their metals' oxides and F₂, with O₂ given off, were compared with measured ones, at 298 K and with r²SCAN's harmonic modes. HSE06's were 2.5% off (0.05 eV for each F; a root mean square), within our bar of 0.2 eV, r²SCAN's and DD-PBE0's 3%, and HISS's 6%. In crystalline In₂O₃ and ZnO, r²SCAN's search found no form that traps further electrons. That agrees with measured films of In₂O₃ and (Mg,Zn)O, in which F is a shallow donor, though most of their F gives no carrier. HSE06's gap of amorphous InGaZnO₄ is 21% under measured ones, and DD-PBE0's and HISS's are 8 to 9% over.", "cell": {"atoms": "In36 Ga12 Zn24 O96", "side_Å": 13.04, "film's_density_g/cm³": 6.19}, "site": "cell 3, site 135 (In2Ga), an O that was chosen at random, apart from its cell's others", "that_O_in_the_perfect_film": {"its_metals_(and_how_many_O_each_has)": "Ga at 1.80 Å (4 O), In at 2.07 Å (5 O), In at 2.24 Å (6 O)", "Bader_charge_e": -1.29, "electron's_potential_energy_over_the_mean_at_O_eV": 0.03, "atoms_within_3.5_Å_of_it_xyz": "O 0.00 0.00 0.00; Ga 0.58 -1.68 0.26; In 0.74 1.67 0.96; In -1.47 0.94 -1.40; O -0.33 2.57 -0.71; O 2.42 -1.60 0.15; O -2.78 0.89 0.42; O -0.19 -2.86 -0.97; O 0.42 -2.21 2.03; O -1.89 -0.93 -2.24; O 1.92 0.33 2.45; Ga -2.03 -2.46 -1.21; Zn 0.50 -0.80 3.36"}, "cell's_gap_eV": {"r²SCAN": 1.14, "HSE06": 2.22, "DD-PBE0": 3.0, "HISS": 3.11, "HSE06, relaxed": 2.29}, "calculated_static_permittivity_in_the_correction": 13.9, "charges": [{"charge": "+1", "starting_structures": "26", "it_is": "a fluoride ion", "its_anions": [{"atom": "F", "its_metals_(and_how_many_O_each_has)": "Ga at 2.02 Å (4 O), In at 2.21 Å (4 O), In at 2.59 Å (5 O)", "Bader_charge_e": -0.8}], "from_the_chosen_site_Å": 0.33, "film's_change": {"furthest_move": "O by 0.96 Å", "move_over_0.5_Å": "1 O and 1 Zn", "bonds_broken": "1 In–O and 1 Zn–O", "bonds_made": "1 Ga–O"}, "atoms_within_3.5_Å_xyz": "F 0.00 0.00 0.00; Ga 0.75 -1.88 0.09; In 0.80 1.89 0.82; In -1.54 1.21 -1.69; O 2.44 -1.15 -0.19; O -0.18 2.56 -0.93; O 0.41 -1.95 1.89; O -0.22 -2.51 -1.34; O -2.71 1.09 0.19; O 1.91 0.62 2.22; Zn 0.48 -0.53 3.16; O -1.96 -0.63 -2.50; Ga -2.05 -2.16 -1.48; O -1.02 0.78 3.25", "its_own_atoms'_wavenumbers_cm⁻¹": [360, 252, 178], "formation_energy_eV": {"r²SCAN": -1.38, "HSE06": -1.24, "DD-PBE0": -0.91, "HISS": -1.03, "HSE06, relaxed": -1.22}, "of_which_the_images'_correction_in_r²SCAN_eV": 0.08, "to_add_for_a_free_energy_eV": {"against": "1 bar of F₂ and 0.2 bar of O₂", "100 °C": -0.07}}, {"charge": "−1", "starting_structures": "36, of which 22 shared their charge with a band, or had no bond to hold it", "it_is": "a fluoride ion, with two electrons trapped near it", "its_anions": [{"atom": "F", "its_metals_(and_how_many_O_each_has)": "In at 2.08 Å (5 O), In at 2.43 Å (4 O)", "Bader_charge_e": -0.8}], "trapped_electrons": {"of_the_highest_filled_level": "Ga with 3 O has 21% (and gains 0.66 e), In with 4 O has 15% (and gains 0.42 e)", "closest_of_those_metals": "Ga–In at 2.79 Å, against 3.43 in the perfect film"}, "from_the_chosen_site_Å": 2.3, "film's_change": {"furthest_move": "O by 0.49 Å"}, "atoms_within_3.5_Å_xyz": "F 0.00 0.00 0.00; In 1.71 1.18 0.11; In -1.19 0.94 1.91; O 0.36 2.39 1.39; Ga -1.42 -1.83 1.59; O 0.41 -2.30 1.72; O -2.25 1.97 0.34; O 0.93 2.54 -1.36; O 2.41 -0.09 1.82; O 3.25 -0.02 -0.82; Ga 1.41 -1.22 2.85; In -0.67 3.37 -0.29", "its_own_atoms'_wavenumbers_cm⁻¹": [385, 185, 166], "trapped_electrons'_Kohn–Sham_level_from_the_conduction_edge_eV": {"r²SCAN": -0.5, "HSE06": -1.11, "DD-PBE0": -1.84, "HISS": -1.66, "HSE06, relaxed": -1.23}, "formation_energy_eV": {"r²SCAN": 0.36, "HSE06": 0.17, "DD-PBE0": -0.16, "HISS": -0.03, "HSE06, relaxed": 0.13}, "of_which_the_images'_correction_in_r²SCAN_eV": 0.12, "to_add_for_a_free_energy_eV": {"against": "1 bar of F₂ and 0.2 bar of O₂", "100 °C": -0.08}}], "between_the_charges'_forms_in_r²SCAN_Å": {"+1 and −1": 2.5}, "levels_from_the_conduction_edge_eV": {"(+1/−1)": {"r²SCAN": 0.87, "HSE06": 0.71, "DD-PBE0": 0.38, "HISS": 0.5, "HSE06, relaxed": 0.67}}, "stablest_of_these_charges_at_the_conduction_edge,_before_any_hop": {"r²SCAN": "+1", "HSE06": "+1", "DD-PBE0": "+1", "HISS": "+1", "HSE06, relaxed": "+1"}, "those_methods_agree_on_it": true, "formation_energy_of_this_site's_bare_vacancy,_before_any_settling_elsewhere,_by_charge_eV": {"+2": {"r²SCAN": 2.76, "HSE06": 2.81, "DD-PBE0": 3.51, "HISS": 3.62, "HSE06, relaxed": 2.89}, "0": {"r²SCAN": 3.38, "HSE06": 3.16, "DD-PBE0": 3.19, "HISS": 3.55, "HSE06, relaxed": 3.16}}, "energy_of_filling_it_from_½F₂,_with_electrons_at_the_conduction_edge_eV": {"from charge 0 to +1": {"r²SCAN": -4.76, "HSE06": -4.4, "DD-PBE0": -4.1, "HISS": -4.58, "HSE06, relaxed": -4.37}, "from charge +2 to +1": {"r²SCAN": -4.13, "HSE06": -4.06, "DD-PBE0": -4.42, "HISS": -4.65, "HSE06, relaxed": -4.11}}, "if_it_parts_into_that_vacancy_and_a_distant_ion": {"added_ions_compared_in_this_cell": 2, "formation_energy_of_the_lowest_at_−1_eV": {"r²SCAN": -3.61, "HSE06": -3.68, "DD-PBE0": -4.05, "HISS": -4.4, "HSE06, relaxed": -3.62}, "its_sum_with_the_neutral_vacancy's_eV": {"r²SCAN": -0.23, "HSE06": -0.52, "DD-PBE0": -0.86, "HISS": -0.85, "HSE06, relaxed": -0.47}, "that_sum_over_the_searched_form_at_−1_eV": {"r²SCAN": -0.59, "HSE06": -0.69, "DD-PBE0": -0.7, "HISS": -0.83, "HSE06, relaxed": -0.59}, "level_(+1/−1)_with_that_sum,_from_the_conduction_edge_eV": {"r²SCAN": 0.57, "HSE06": 0.36, "DD-PBE0": 0.03, "HISS": 0.09, "HSE06, relaxed": 0.37}}, "notes": ["At charge −1, in r²SCAN, the highest filled level lies within 0.55 eV of the conduction edge, so in a larger cell the band may take its electrons.", "At charge −1 the ion lies 2.3 Å from its site, so that form may be better seen as an added ion near a neutral vacancy.", "In r²SCAN, HSE06, DD-PBE0, HISS and relaxed HSE06 it's a shallow donor here, unless the ion can leave its site behind, and this form at −1 is at most metastable."], "note_on_the_runs": "A run of rough relaxations has up to four, with the time of all and the steps of the longest.", "run_times": ["rough r²SCAN relaxations of a search, in our DFT code, 21 runs (168 atoms): 132 to 1,964 s each on 4 vCPUs (AMD EPYC, Intel Xeon).", "relaxations with a learned potential, and not DFT (168 atoms): 6 s on one shared H100.", "r²SCAN relaxation and single point, in our DFT code, 3 runs (168 atoms): 174 to 387 s each on 8 vCPUs (AMD EPYC, Intel Xeon).", "single points in HSE06, DD-PBE0, HISS, with the search for lower states, in our DFT code, 2 runs (168 atoms): 49 to 51 s each on one H100.", "HSE06 relaxation and single point, in our DFT code, 2 runs (168 atoms): 24 to 28 s each on one H100.", "r²SCAN force constants by finite differences, in our DFT code, 3 runs (168 atoms): 254 to 538 s each on 8 vCPUs (AMD EPYC, Intel Xeon).", "the molecule F₂ in each method, with its modes, in our DFT code (2 atoms): 148 s on 8 vCPUs (AMD EPYC).", "the molecule O₂ in each method, in our DFT code (2 atoms): 46 s on one H200.", "rough r²SCAN relaxations of a search, in our DFT code (168 atoms): 52 s on 8 vCPUs (AMD EPYC).", "single points in HSE06, DD-PBE0, HISS, with the search for lower states, in our DFT code (168 atoms): 52 s on one H200.", "HSE06 relaxation and single point, in our DFT code (168 atoms): 31 s on one H200.", "single points in r²SCAN, HSE06, DD-PBE0, HISS, with the search for lower states, in our DFT code (168 atoms): 130 s on one H200.", "single points in HSE06, with the search for lower states, in our DFT code (168 atoms): 42 s on one H200."]}